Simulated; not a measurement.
{"material": "amorphous Si₈₈P₁₂ oxide", "nominal_atomic_percent": {"O": 67.32, "P": 3.92, "Si": 28.76}, "how_its_cells_were_made": "The learned potential PET-MAD-S 1.6 cooled 6 melts of about 101 atoms (starting temperature 4300 to 4400 K) at 95 to 98 K/ps, with its pressure corrected to DFT's, to 45% of their starting temperature, and then to 300 K in a few ps. VASP, in r²SCAN+rVV10 without spin, then relaxed each glass's atoms and volume at 0 K. Springs kept the hot anions from pairing. So fast a quench leaves more disorder than a real glass has, and the composition may really crystallise or unmix.", "cell": "Number 1 of 6. One cell's values scatter about the glass's.", "atoms_in_the_cell": {"O": 68, "P": 4, "Si": 29}, "structure": {"method": "A learned potential's quench, last relaxed in r²SCAN+rVV10 by our DFT code.", "cubic_cell_side_angstrom": 11.11, "positions_angstrom": {"O": [[8.55, 11.06, 6.71], [5.12, 1.44, 0.59], [5.87, 5.88, 4.45], [10.2, 5.86, 1.57], [0.36, 3.51, 0.17], [3.94, 1.14, 2.89], [0.46, 4.14, 2.57], [7.59, 1.81, 5.29], [10.5, 9.54, 4.79], [8.05, 4.08, 4.28], [2.4, 2.48, 1.37], [3.99, 4.74, 5.97], [1.48, 5.67, 4.3], [2.32, 2.33, 9.92], [4.51, 3.76, 10.55], [6.9, 3.42, 0.66], [9.34, 4.66, 10.88], [1.93, 9.32, 4.77], [8.65, 8.83, 7.96], [4.49, 11.01, 9.13], [7.65, 6.21, 2.44], [9.76, 7.62, 3.28], [0.05, 1.95, 7.36], [2.65, 3.59, 3.65], [0.28, 4.35, 6.24], [2.49, 5.55, 2.03], [9.3, 0.14, 9.18], [1.33, 9.41, 1.02], [1.96, 6.19, 6.83], [7.88, 4.35, 8.93], [9.95, 10.16, 1.26], [10.82, 6.99, 5.65], [9.35, 3.22, 1.84], [5.69, 3.22, 4.58], [6.43, 4.52, 6.72], [0.68, 10.99, 2.95], [7.2, 2.11, 2.9], [8.98, 3.66, 6.74], [0.67, 0.83, 0.41], [4.03, 7.71, 5.52], [5.05, 6.41, 2.01], [0.93, 0.49, 5.47], [5.98, 0.57, 7.0], [10.92, 10.33, 7.48], [6.34, 8.25, 3.41], [3.79, 9.19, 7.52], [5.97, 10.63, 2.29], [3.02, 4.37, 8.43], [4.34, 6.59, 7.83], [6.26, 8.15, 6.99], [4.41, 9.88, 4.18], [7.99, 10.06, 10.82], [3.24, 7.69, 0.53], [6.87, 10.46, 4.79], [8.16, 1.11, 0.73], [8.43, 8.09, 5.47], [3.74, 10.32, 0.94], [6.8, 1.01, 9.48], [4.68, 3.55, 2.04], [8.64, 8.05, 0.96], [4.65, 2.33, 8.42], [10.41, 4.04, 8.74], [2.16, 0.19, 7.83], [8.98, 2.34, 9.92], [3.12, 7.82, 3.1], [2.54, 9.49, 9.82], [8.24, 6.3, 7.29], [10.2, 8.83, 10.23]], "P": [[1.72, 4.73, 3.11], [7.22, 2.88, 4.25], [9.24, 9.25, 0.14], [9.15, 3.79, 9.66]], "Si": [[5.95, 9.79, 3.67], [6.25, 6.67, 3.08], [9.06, 6.89, 2.03], [1.39, 2.27, 0.15], [9.89, 8.05, 4.81], [0.38, 10.66, 1.39], [10.52, 3.42, 7.22], [3.36, 8.69, 4.43], [7.97, 2.5, 1.48], [3.18, 10.26, 8.56], [4.65, 7.95, 7.0], [3.61, 3.16, 9.33], [7.22, 0.38, 5.97], [3.51, 6.87, 1.89], [3.33, 5.45, 7.28], [0.79, 5.82, 5.8], [9.36, 10.29, 7.91], [0.73, 10.37, 4.45], [5.5, 4.64, 5.41], [7.9, 4.73, 7.33], [5.53, 0.96, 8.51], [8.18, 0.63, 10.27], [4.69, 0.3, 1.67], [2.74, 9.23, 0.28], [7.87, 7.84, 6.96], [3.44, 2.64, 2.55], [0.74, 0.48, 7.08], [5.34, 3.07, 0.63], [10.37, 4.29, 1.15]]}}, "density": {"method": "The volume that VASP's r²SCAN+rVV10 gave after the learned potential's quench.", "known_error": "It was 4% from the measured density (root mean square) in 45 oxide glasses and dense films.", "g_per_cm3": 2.45}, "thermal_conductivity": {"method": "Calculated by the harmonic theory of Allen and Feldman, in r²SCAN+rVV10 without spin, by our plane-wave PAW DFT code. That relaxed the cell's atoms again at its volume, to 0.003 eV/Å, and found its force constants by perturbation theory, at 500 eV and Γ. They were interpolated to 4×4×4 wavevectors, with the long-ranged forces of the Born charges. A mode's diffusivity sums its couplings to the others by the heat flux, and we gave that sum's delta function a Gaussian's standard deviation of 1.5 meV, which is four spacings of the lower half of the modes. The modes have Bose–Einstein statistics, and the structure is frozen at every temperature. Anharmonicity, the long free paths of sound waves, any electrons' heat and a film's interfaces are left out.", "known_error": "It usually reads low, and it failed its check on films. For about 55 bulk oxide glasses at room temperature, it gave a median 0.8 of the measured value, and 0.65 to 1.1 for eight in ten. About a quarter of those were measured as diffusivities, which we multiplied by our own heat capacities. For 19 oxide and nitride films the median was 0.8 too, but that range was 0.5 to 1.6, and it predicted the changes between one laboratory's films no better than assuming none. In–Zn and In–Ga–Zn oxides read 0.45 to 0.75, and no oxide of Hf or Zr could be checked. Other temperatures are nearly unchecked, and the cold values can be much lower still, as Si₃N₄'s was at 100 K.", "at_300_k_w_per_m_k": 1.01, "along_x_y_and_z_at_300_k_w_per_m_k": [1.0, 1.05, 0.989], "by_temperature_w_per_m_k": {"100 K": 0.481, "150 K": 0.686, "200 K": 0.83, "250 K": 0.935, "300 K": 1.01, "400 K": 1.12, "500 K": 1.19, "600 K": 1.24}}, "dielectric_response": {"method": "Perturbation theory in r²SCAN+rVV10 by our DFT code, on a shifted 2×2×2 mesh, with the ions' part from the harmonic modes at Γ. One soft mode can dominate that part in a cell.", "known_error": "These weren't themselves checked against measurements. In 356 oxide cells both constants were a median 2% above those of a method in VASP, whose static constant erred by about 25% against measured oxides. That one was 1.6 to 1.8 times too high for five of nine films with much La or Zr, and only 0.4 to 0.6 of the four highest measured constants, those of Nb₂O₅, SrTa₂O₆, LaLuO₃ and a bismuth borate.", "electronic_dielectric_constant": 2.28, "static_dielectric_constant": 4.42, "mean_born_charges_e": {"O": -1.62, "P": 3.44, "Si": 3.33}}, "run_times": ["r²SCAN+rVV10 relaxation, perturbation theory with a field and Allen–Feldman sums in our DFT code (101 atoms): 408 s on 16 vCPUs (AMD EPYC)."]}